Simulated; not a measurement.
{"formula": "Ac3NpP2N8", "space_group": "P-3m1", "property": "band gap", "method": {"name": "HSE06, without phonons or spin–orbit coupling", "program": "dft", "known_error": "We have no test on such magnets, and in our tests on four magnetic dioxides of actinides HSE06 missed the measured gap by 0.3 eV on average."}, "notes": ["Whether the gap is direct is judged in the zone of the magnetic cell, which is twice as large as the crystal's primitive cell and folds its bands.", "Spin–orbit coupling, which is left out, splits the 5f bands of neptunium, and may change this gap markedly.", "HSE06 with spin–orbit coupling isn't set up here for magnets.", "The remaining notes are on the crystal's structure and ground state.", "A partly filled 5f shell has several states in r²SCAN, and a calculation can end in one that is up to 0.1 eV per atom above the lowest, with another gap and another ranking of the magnetic orders.", "The ground state's moments on neptunium are the spins alone, without the orbital moments that spin–orbit coupling brings. The real moments on neptunium, and their order, may be quite different, or they may vanish.", "r²SCAN puts the filled 5f levels of neptunium too high and the empty ones too low, so the real gap may be much wider than r²SCAN's.", "The ground state's two gaps alone don't show whether spin–orbit coupling has inverted the bands.", "r²SCAN can choose the wrong magnetic order, or give one to a crystal that really has none."], "caution": "The crystal's structure or ground state is in some doubt; see the notes after the results.", "structure": {"cell": {"a": 5.711, "c": 7.28}, "sites": [["Ac", "1a", 0, 0, 0], ["Ac", "2d", "1/3", "2/3", 0.321], ["Np", "1b", 0, 0, 0.5], ["P", "2d", "1/3", "2/3", 0.7792], ["N", "2d", "1/3", "2/3", 0.9974], ["N", "6i", 0.1782, 0.8218, 0.6875]], "relaxed_in": "r²SCAN", "starting_structure": "a calculated one from the Alexandria database"}, "values": {"band_gap_eV": 1.82, "gap_type": "indirect", "least_direct_gap_eV": 2.05, "band_gap_with_spin_orbit_eV": null}, "ground_state": {"method": "r²SCAN", "program": "dft", "energy_above_hull_meV_per_atom": 0, "band_gap_eV": 0.38, "band_gap_with_spin_orbit_eV": 0.29, "magnetic_order": "antiferromagnetic", "kind_of_order_is_decided_in_this_method": false}, "notes_on_the_results": {"notes": ["The remaining notes are on the crystal's structure and ground state.", "The magnetic order is undecided, since the lowest states are too close to rank with confidence.", "The gap depends on the order: in r²SCAN and on the same k-points, another state, with a net moment of 2.0 μB per formula unit, has a gap that is 0.08 eV narrower.", "A run with spin–orbit coupling can settle in several states, so it was started both afresh and from the saved density of a run without the coupling. The start from the density gives the values with the coupling, since it ended 81 meV per Np atom below the fresh start, which had a gap of 0.12 eV. These starts can't rule out a still lower state. Each run that read the density was on the DFT code, and its time includes a repeat of the run that saved it."]}, "run_times": {"this_property": ["HSE06 single point with band energies (28 atoms, 9 k-points, bands at 4 k-points, spin-polarised): 6.1 min on 32 vCPUs (Intel Xeon).", "PBEsol+U single point, 2 runs (28 atoms, 9 k-points, spin-polarised): 23 to 30 s each on 4 vCPUs (Intel Xeon).", "PBEsol+U search for the lowest filling of the orbitals (28 atoms, 9 k-points, spin-polarised, light settings): 5.7 min on 4 vCPUs (Intel Xeon).", "HSE06 single point with band energies, with its SCF unconverged, 2 runs (28 atoms, 9 k-points, bands at 4 k-points, spin-polarised): 2.7 to 4.1 min each on 32 vCPUs (Intel Xeon).", "Together these used 7.3 vCPU-hours."]}}